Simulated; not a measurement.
{"series": "The ions of Ni(PF3)ₙ, in the gas", "what_changes": "the number of PF3 ligands, n", "about": "These values are gathered from the members' own records, and the series may have further members that aren't given here. A pair of members is compared in the methods that have both. The methods disagree on it if two put it in opposite orders, each by more than any stated margin, and it's otherwise too close to tell if one is within that margin. Signs are counted likewise. A percentage is null where the mean size is within the margin. Agreement between methods doesn't show that they're right.", "quantities": [{"quantity": "the vertical ionisation energy, in eV", "methods_and_checks": ["Single points in PySCF, in a triple-zeta basis with diffuse functions (quadruple zeta for CCSD(T)), on ωB97X-D3(BJ) structures, with a shared spin–orbit shift and, unless the value is vertical, zero-point energy. A member may never have been made. The check that follows covers only the members that are marked as within it. On 24 measured vertical ionisation energies of transition metals' compounds (d⁰ and d¹⁰ halides and oxides, metallocenes and two carbonyls), ωB97M-V is off by a mean of 0.22 eV (2.3%), which passes the limit of 5% that was set beforehand, as do its trends."], "members": [{"member": "Ni(PF3)", "note": "ωB97M-V is 0.52 eV from CCSD(T) for this value, so the main value is unsure. CCSD(T) is unsure, since its triples move it by 0.81 eV for this value. Its own record has more doubts.", "ωB97M-V": 7.67, "PBE0-D3(BJ)": 7.68, "r²SCAN-D4": 8.09, "B2GP-PLYP-D3(BJ)": 8.99, "CCSD(T)": 8.19}, {"member": "Ni(PF3)2", "note": "The double hybrid lies 1.01 eV outside the other functionals' range for this value. Either side may be wrong, as where one determinant describes a species badly.", "ωB97M-V": 8.1, "PBE0-D3(BJ)": 8.09, "r²SCAN-D4": 8.5, "B2GP-PLYP-D3(BJ)": 9.52}, {"member": "Ni(PF3)3", "note": "The double hybrid lies 1.19 eV outside the other functionals' range for this value. Either side may be wrong, as where one determinant describes a species badly.", "ωB97M-V": 8.66, "PBE0-D3(BJ)": 8.63, "r²SCAN-D4": 9.0, "B2GP-PLYP-D3(BJ)": 10.19}, {"member": "Ni(PF3)4", "note": "The double hybrid lies 1.76 eV outside the other functionals' range for this value. Either side may be wrong, as where one determinant describes a species badly.", "ωB97M-V": 9.34, "PBE0-D3(BJ)": 9.29, "r²SCAN-D4": 9.45, "B2GP-PLYP-D3(BJ)": 11.21}], "agreement": {"margin": 0.05, "all methods": {"on_each_member's_sign": {"agree": 4, "disagree": 0}, "on_each_pair's_order": {"agree": 6, "disagree": 0}}, "PBE0-D3(BJ) against ωB97M-V": {"on_each_member's_sign": {"agree": 4, "disagree": 0}, "on_each_pair's_order": {"agree": 6, "disagree": 0}, "mean_difference": -0.02, "mean_absolute_difference_as_percent_of_the_mean_size": 0.3, "mean_absolute_difference_in_changes_between_members_as_percent_of_their_mean_size": 3.6}, "r²SCAN-D4 against ωB97M-V": {"on_each_member's_sign": {"agree": 4, "disagree": 0}, "on_each_pair's_order": {"agree": 6, "disagree": 0}, "mean_difference": 0.317, "mean_absolute_difference_as_percent_of_the_mean_size": 3.8, "mean_absolute_difference_in_changes_between_members_as_percent_of_their_mean_size": 17.8}, "B2GP-PLYP-D3(BJ) against ωB97M-V": {"on_each_member's_sign": {"agree": 4, "disagree": 0}, "on_each_pair's_order": {"agree": 6, "disagree": 0}, "mean_difference": 1.54, "mean_absolute_difference_as_percent_of_the_mean_size": 18.2, "mean_absolute_difference_in_changes_between_members_as_percent_of_their_mean_size": 31.6}}}, {"quantity": "the adiabatic ionisation energy, in eV", "methods_and_checks": ["Single points in PySCF, in a triple-zeta basis with diffuse functions (quadruple zeta for CCSD(T)), on ωB97X-D3(BJ) structures, with a shared spin–orbit shift and, unless the value is vertical, zero-point energy. A member may never have been made. Each ion has the lowest form that any start reached. Other isomers weren't searched for, and may lie lower. The check that follows covers only the members that are marked as within it. On 23 measured adiabatic ionisation energies of transition metals' compounds (small oxides, carbonyls, Cp compounds and three monofluorides), ωB97M-V is off by a mean of 0.22 eV (2.9%), which passes the limit of 5% that was set beforehand, as do its trends."], "members": [{"member": "Ni(PF3)", "note": "ωB97M-V is 0.61 eV from CCSD(T) for this value, so the main value is unsure. CCSD(T) is unsure, since its triples move it by 0.96 eV for this value. Its own record has more doubts.", "ωB97M-V": 7.02, "PBE0-D3(BJ)": 7.06, "r²SCAN-D4": 7.68, "B2GP-PLYP-D3(BJ)": 8.35, "CCSD(T)": 7.63}, {"member": "Ni(PF3)2", "note": "The double hybrid lies 0.80 eV outside the other functionals' range for this value. Either side may be wrong, as where one determinant describes a species badly.", "ωB97M-V": 7.18, "PBE0-D3(BJ)": 7.21, "r²SCAN-D4": 7.85, "B2GP-PLYP-D3(BJ)": 8.65}, {"member": "Ni(PF3)3", "note": "The double hybrid lies 1.13 eV outside the other functionals' range for this value. Either side may be wrong, as where one determinant describes a species badly.", "ωB97M-V": 7.77, "PBE0-D3(BJ)": 7.75, "r²SCAN-D4": 8.23, "B2GP-PLYP-D3(BJ)": 9.36}, {"member": "Ni(PF3)4", "note": "The double hybrid lies 1.51 eV outside the other functionals' range for this value. Either side may be wrong, as where one determinant describes a species badly.", "ωB97M-V": 8.3, "PBE0-D3(BJ)": 8.28, "r²SCAN-D4": 8.72, "B2GP-PLYP-D3(BJ)": 10.23}], "agreement": {"margin": 0.05, "all methods": {"on_each_member's_sign": {"agree": 4, "disagree": 0}, "on_each_pair's_order": {"agree": 6, "disagree": 0}}, "PBE0-D3(BJ) against ωB97M-V": {"on_each_member's_sign": {"agree": 4, "disagree": 0}, "on_each_pair's_order": {"agree": 6, "disagree": 0}, "mean_difference": 0.0075, "mean_absolute_difference_as_percent_of_the_mean_size": 0.4, "mean_absolute_difference_in_changes_between_members_as_percent_of_their_mean_size": 5.2}, "r²SCAN-D4 against ωB97M-V": {"on_each_member's_sign": {"agree": 4, "disagree": 0}, "on_each_pair's_order": {"agree": 6, "disagree": 0}, "mean_difference": 0.553, "mean_absolute_difference_as_percent_of_the_mean_size": 7.3, "mean_absolute_difference_in_changes_between_members_as_percent_of_their_mean_size": 21.4}, "B2GP-PLYP-D3(BJ) against ωB97M-V": {"on_each_member's_sign": {"agree": 4, "disagree": 0}, "on_each_pair's_order": {"agree": 6, "disagree": 0}, "mean_difference": 1.58, "mean_absolute_difference_as_percent_of_the_mean_size": 20.9, "mean_absolute_difference_in_changes_between_members_as_percent_of_their_mean_size": 43.3}}}, {"quantity": "the adiabatic electron affinity, in eV", "methods_and_checks": ["Single points in PySCF, in a triple-zeta basis with diffuse functions (quadruple zeta for CCSD(T)), on ωB97X-D3(BJ) structures, with a shared spin–orbit shift and, unless the value is vertical, zero-point energy. A member may never have been made. Each ion has the lowest form that any start reached. Other isomers weren't searched for, and may lie lower. The check that follows covers only the members that are marked as within it. On 36 measured adiabatic electron affinities of transition metals' compounds (mostly oxides and carbonyls, with only two halides), ωB97M-V is off by a mean of 0.20 eV (9.8%), which passes the limit of 12% that was set beforehand, as do its trends."], "members": [{"member": "Ni(PF3)", "note": "In CCSD(T) the vertical affinity is above the adiabatic one, by up to 0.11 eV in electronic energy, which a method's own lowest structures and states couldn't give. These are single points on ωB97X-D3(BJ)'s, so at least one of the two values is poor there. In the reference determinant of CCSD(T), Ni(PF3)⁻ is a mixture of spins (⟨S²⟩ is 1.22, against 0.75 for a pure doublet), which makes CCSD(T) less sure.", "ωB97M-V": 0.66, "PBE0-D3(BJ)": 0.83, "r²SCAN-D4": 1.05, "B2GP-PLYP-D3(BJ)": 1.06, "CCSD(T)": 0.67}, {"member": "Ni(PF3)2", "note": "The double hybrid lies 1.20 eV outside the other functionals' range for this value. Either side may be wrong, as where one determinant describes a species badly. In B2GP-PLYP-D3(BJ) the vertical affinity is above the adiabatic one, by up to 1.22 eV in electronic energy, which a method's own lowest structures and states couldn't give. These are single points on ωB97X-D3(BJ)'s, so at least one of the two values is poor there. Its own record has more doubts.", "ωB97M-V": 0.83, "PBE0-D3(BJ)": 0.97, "r²SCAN-D4": 1.18, "B2GP-PLYP-D3(BJ)": -0.36}, {"member": "Ni(PF3)3", "ωB97M-V": 1.62, "PBE0-D3(BJ)": 1.76, "r²SCAN-D4": 1.94, "B2GP-PLYP-D3(BJ)": 1.84}, {"member": "Ni(PF3)4", "ωB97M-V": 0.58, "PBE0-D3(BJ)": 0.71, "r²SCAN-D4": 0.82, "B2GP-PLYP-D3(BJ)": 0.55}], "agreement": {"margin": 0.05, "all methods": {"on_each_member's_sign": {"agree": 3, "disagree": 1}, "on_each_pair's_order": {"agree": 4, "disagree": 2}}, "PBE0-D3(BJ) against ωB97M-V": {"on_each_member's_sign": {"agree": 4, "disagree": 0}, "on_each_pair's_order": {"agree": 6, "disagree": 0}, "mean_difference": 0.145, "mean_absolute_difference_as_percent_of_the_mean_size": 15.7, "mean_absolute_difference_in_changes_between_members_as_percent_of_their_mean_size": 3.6}, "r²SCAN-D4 against ωB97M-V": {"on_each_member's_sign": {"agree": 4, "disagree": 0}, "on_each_pair's_order": {"agree": 6, "disagree": 0}, "mean_difference": 0.325, "mean_absolute_difference_as_percent_of_the_mean_size": 35.2, "mean_absolute_difference_in_changes_between_members_as_percent_of_their_mean_size": 14.6}, "B2GP-PLYP-D3(BJ) against ωB97M-V": {"on_each_member's_sign": {"agree": 3, "disagree": 1}, "on_each_pair's_order": {"agree": 4, "disagree": 2}, "mean_difference": -0.15, "mean_absolute_difference_as_percent_of_the_mean_size": 49.9, "mean_absolute_difference_in_changes_between_members_as_percent_of_their_mean_size": 152.6}}}, {"quantity": "the peak of the total cross section for ionisation by electrons, in Å²", "methods_and_checks": ["The binary-encounter-Bethe (BEB) model, on PySCF's Hartree–Fock orbitals with its threshold moved to DFT's ionisation energy, or on G₀W₀'s levels from ωB97X-D3(BJ). Both have core potentials beyond Ne. On 1 measured peak cross section of a transition metal's compound, BEB on Hartree–Fock's levels is off by 0.30 Å² (2.0%), but that is too few to judge."], "members": [{"member": "Ni(PF3)", "BEB on Hartree–Fock's levels": 9.22, "BEB on G₀W₀'s levels": 11.6}, {"member": "Ni(PF3)2", "BEB on Hartree–Fock's levels": 13.8, "BEB on G₀W₀'s levels": 16.7}, {"member": "Ni(PF3)3", "BEB on Hartree–Fock's levels": 17.7, "BEB on G₀W₀'s levels": 21.9}, {"member": "Ni(PF3)4", "BEB on Hartree–Fock's levels": 22.1, "BEB on G₀W₀'s levels": 26.9}], "agreement": {"BEB on G₀W₀'s levels against BEB on Hartree–Fock's levels": {"on_each_member's_sign": {"agree": 4, "disagree": 0}, "on_each_pair's_order": {"agree": 6, "disagree": 0}, "mean_difference": 3.57, "mean_absolute_difference_as_percent_of_the_mean_size": 22.7, "mean_absolute_difference_in_changes_between_members_as_percent_of_their_mean_size": 20.1}}}, {"quantity": "the mean static electronic polarisability, in Å³", "methods_and_checks": ["ωB97M-V without its VV10 term, in PySCF, with all electrons in x2c-TZVPPall and diffuse functions. The polarisability is the electronic part alone, from the dipole in small static fields. The check that follows covers only the members that are marked as within it. On 16 measured polarisabilities (of hydrides, halides, three metallocenes and OsO4), ωB97M-V is off by a mean of 0.31 Å³ (3.6%), which passes the limit of 6% that was set beforehand, as do its trends."], "members": [{"member": "Ni(PF3)", "ωB97M-V": 8.01}, {"member": "Ni(PF3)2", "ωB97M-V": 11.7}, {"member": "Ni(PF3)3", "ωB97M-V": 15.0}, {"member": "Ni(PF3)4", "ωB97M-V": 18.1}]}]}